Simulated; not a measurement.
{"formula": "RbLiThTe3", "space_group": "Cmcm", "property": "spin–orbit splittings at the band edges", "method": {"name": "r²SCAN with spin–orbit coupling", "program": "dft", "known_error": "In our tests on 11 semiconductors with no atom heavier than tellurium, r²SCAN's split-off energies were typically 5% under the measured ones (in Carrier and Wei, arXiv:cond-mat/0403409), while its gaps are usually too narrow, and its spin splittings have had only one test against measurement (Sakano et al., arXiv:1205.3005)."}, "notes": ["The bands, and so the gap, were made self-consistent with spin–orbit coupling, with no atom moved.", "The crystal has an inversion, which with time reversal keeps every level twofold, so no band's spins are split.", "Coordinates of k are in the reciprocal axes of the conventional cell.", "The remaining notes are on the crystal's structure and ground state.", "The gap in r²SCAN+rVV10 is typically 20 to 30% too narrow, by our tests.", "With spin–orbit coupling a gap in r²SCAN+rVV10 is usually too narrow, so it needn't be nearer the real one than the gap without."], "structure": {"cell": {"a": 4.582, "b": 15.536, "c": 11.92}, "sites": [["Rb", "4c", 0, 0.2553, 0.25], ["Li", "4c", 0, 0.5376, 0.25], ["Th", "4a", 0, 0, 0], ["Te", "4c", 0, 0.938, 0.25], ["Te", "8f", 0, 0.3681, 0.5541]], "relaxed_in": "r²SCAN+rVV10", "starting_structure": "a calculated one from the Open Quantum Materials Database"}, "values": {"r²SCAN_gap_without_the_coupling_eV": 2.04, "r²SCAN_gap_with_the_coupling_eV": 1.83, "valence_top_at": "Γ", "conduction_bottom_at": "zone-boundary point k = (0, 1, 0)", "valence_spin_splitting_meV": 0, "valence_spin_splitting_coefficient_α_eV_Å": 0, "conduction_spin_splitting_meV": 0, "conduction_spin_splitting_coefficient_α_eV_Å": 0}, "ground_state": {"method": "r²SCAN+rVV10", "program": "dft", "energy_above_hull_meV_per_atom": 0, "magnetic_order": "none"}, "notes_on_the_results": {"notes": ["Without the coupling, neither edge is a threefold level that lies clear of the other bands, so no split-off energy is given."]}, "run_times": {"this_property": ["r²SCAN single point, 2 runs (12 atoms): 6 s (24 k-points) and 12 s (96 k-points) on 4 vCPUs (AMD EPYC).", "r²SCAN single point with band energies (12 atoms, 24 k-points, bands at 49 k-points): 19 s on 16 vCPUs (Intel Xeon).", "r²SCAN single point with band energies, 2 runs (12 atoms, 24 k-points): 9 s (bands at 14 k-points) and 15 s (bands at 35 k-points) on 4 vCPUs (AMD EPYC).", "r²SCAN+SOC single point with band energies (12 atoms, 24 k-points, with a search for the band edges over many further k-points): 18 s on 16 vCPUs (AMD EPYC).", "Together these used 13 vCPU-minutes."]}}